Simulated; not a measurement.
{"material": "NbPd₃ on AlGaN₂(000-1)", "family": "contacts to nitride semiconductors", "design": {"semiconductor": "AlGaN2", "face": "(000-1)", "contact": "NbPd3"}, "name": "NbPd₃ on AlGaN₂(000-1)", "semiconductor": "AlGaN2", "semiconductor_face": "(000-1)", "contact": "NbPd3", "contact_structure": "relaxed from COD 1538101", "contact_space_group": "I4/mmm", "spin": "none, so any magnetic order is left out", "terminating_element": null, "segregated_element": null, "method": "Periodic cells of alternating semiconductor and contact, each with two interfaces and its own orientation of the contact, which takes the strain. The learned potential PET-MAD chose each cell's endings and arrangement. Our DFT code then relaxed all but the semiconductor's middle in r²SCAN (PAW, 480 eV). A barrier joins r²SCAN's Fermi level to the bulk's HSE06 band edges through the electrostatic potential in that middle, with spin–orbit coupling in the valence edge. It is the named face's, and the interface energy is the mean of that face's and the opposite one's. The interface energy is against the bulk semiconductor and the strained contact, whose strain energy is the learned potential's, at the chemical potentials given, which are in the middle of any range that is left free, and against the pure element for any added atoms. That with no reservoir has each cell at the potentials that favour it least, of those that the two crystals allow with the difference between the two mixed elements held as given. A relaxation has settled once its forces are under 0.12 eV/Å and the next step promises under 0.03 eV, or once they are under 0.35 eV/Å and two steps have gained under 0.03 eV.", "check_against_measurements": {"summary": "This method failed its comparison with measurements on such contacts. Against published electron barriers of 13 contacts on GaN and AlN, it was 1.16 eV off (root mean square), though studies of n-type and p-type layers differ by more than that among themselves. Within one study, the difference between two contacts was 1.00 eV off, which is worse than the 0.42 eV of predicting none. AlGaN₂, BN, most compounds and interface energies are unchecked. That comparison came before the search was made to favour stoichiometric faces, and a rerun of most of its cases was still worse than predicting none. The calculated gaps of GaN and AlN are 3.15 and 5.61 eV, against a measured 3.43 (Liu et al., MRS Proceedings) and 6.02 (Physical Review B 82, 075208, 2010). So these values are this method's, and aren't known to be a real contact's.", "properties": {}}, "notes": ["across this face the ordered alloy is a stack of pure planes, and each face is tried with only three of its four endings, so which parent compound's layer the contact meets, and a surplus of up to a plane, needn't be a preference", "on this polar face the barrier is rough, as the potential's slope in the semiconductor's middle is followed in a straight line to the face", "every interface is clean and at 0 K; the search lets the outer 3 to 4 Å of each crystal mix, which for a reactive metal can take up most or all of the contact, as that may be only 11 Å thick", "the search is short and can miss the lowest arrangement, and the barriers have no image lowering or band bending", "the k-mesh is shifted to leave out the zone's centre, so states at a band's very edge aren't sampled; a negative barrier means that the Fermi level lies in the band, and its size is rough", "VASP supplied the band edges' small steps from the k-mesh to the true extrema, and the spin–orbit shift", "the two mixed elements' chemical potentials differ as the energies of formation of AlN and GaN do, or as nearly as the contact allows", "in choosing the cells, any more or less N than a stoichiometric face has was priced at whichever end of the semiconductor's range of chemical potentials favours it least", "AlGaN₂ is an ordered crystal, which stands for the alloy with equal parts", "the search could add or remove outer atoms, so the element that meets the contact needn't be the one that usually ends this face"], "caution": "Some of these results are doubtful; see the notes after them.", "electron_barrier_eV": 2.18, "hole_barrier_eV": 2.0, "hse06_band_gap_eV": 4.18, "interface_energy_J_per_m2": 1.47, "interface_energy_with_no_reservoir_J_per_m2": 1.83, "values_are": "means over the cells", "cells_without_a_result": 0, "barrier_standard_error_eV": 0.28, "barrier_standard_error_is": "from these cells' scatter", "chemical_potentials_against_the_elements_eV": {"Al": -2.6, "Ga": -0.65, "N": -0.65, "Nb": -0.89, "Pd": -0.3}, "cells": [{"contact_face": "(112)", "contact_strains_percent": [-1.3, -3.1], "area_angstrom2": 51.4, "formula": "Al28Ga25N54Nb12Pd37", "electron_barrier_eV": 1.9, "hole_barrier_eV": 2.28, "interface_energy_J_per_m2": 1.61, "rough_electron_barrier_at_the_opposite_face_eV": 0.85, "k_mesh": [6, 4, 1], "largest_force_eV_per_angstrom": 0.094, "relaxation_settled": true, "thickest_mixed_layer_angstrom": 2.7, "contact_atoms": 49, "contact_atoms_over_3.6_angstrom_from_the_semiconductors": 28, "structure_from_the_learned_potential": {"lattice_angstrom": [[4.718, 2.724, 0.0], [-4.718, 8.172, 0.0], [3.006, -3.239, 37.073]], "species": ["Pd", "Pd", "Pd", "Pd", "Pd", "Pd", "Nb", "Nb", "Ga", "Pd", "Pd", "Pd", "Pd", "Pd", "Pd", "Pd", "Al", "Al", "Nb", "Nb", "N", "N", "N", "N", "N", "N", "Al", "Al", "Ga", "Ga", "Ga", "N", "N", "Ga", "N", "N", "N", "N", "Ga", "Ga", "Al", "Al", "Al", "Al", "Al", "Al", "N", "N", "N", "N", "N", "N", "Ga", "Ga", "Ga", "Ga", "Ga", "Ga", "N", "N", "N", "N", "N", "N", "Al", "Al", "Al", "Al", "Al", "Al", "N", "N", "N", "N", "N", "N", "Ga", "Ga", "Ga", "Ga", "Ga", "Ga", "N", "N", "N", "N", "N", "N", "Al", "Al", "Al", "Al", "Al", "Al", "N", "N", "N", "N", "N", "N", "Ga", "Ga", "Ga", "Ga", "Ga", "Ga", "N", "N", "N", "N", "N", "N", "Al", "Al", "Al", "Al", "Al", "Al", "N", "N", "N", "N", "N", "N", "Nb", "Nb", "Pd", "Pd", "Pd", "Pd", "Pd", "Pd", "Pd", "Pd", "Pd", "Pd", "Pd", "Nb", "Pd", "Nb", "Nb", "Nb", "Pd", "Pd", "Pd", "Pd", "Pd", "Pd", "Nb", "Nb", "Pd", "Pd", "Pd", "Pd", "Pd", "Pd"], "cartesian_positions_angstrom": [[1.654, 2.57, -15.214], [-3.055, 7.993, -15.262], [-0.685, 9.345, -15.26], [1.69, 5.283, -15.3], [-0.716, 6.65, -15.275], [-0.71, 3.883, -15.307], [1.66, 8.008, -15.262], [4.022, 3.901, -15.175], [0.114, 5.194, -13.308], [-2.266, 9.4, -12.822], [0.043, 2.568, -12.806], [-2.262, 6.633, -12.898], [2.361, 3.991, -12.825], [2.451, 6.694, -12.833], [0.064, 7.91, -12.884], [0.1, 10.694, -12.944], [1.558, 8.164, -10.775], [4.684, 2.808, -10.546], [-1.571, 8.236, -10.633], [0.041, 5.409, -10.715], [0.009, 3.576, -9.932], [1.532, 0.939, -9.859], [0.053, 9.13, -9.909], [-1.604, 6.329, -9.928], [1.623, 6.36, -9.95], [3.132, 3.616, -9.878], [-1.542, 2.627, -10.668], [1.621, 2.717, -10.663], [0.013, 9.088, -7.899], [-1.572, 6.343, -7.897], [1.582, 6.352, -7.932], [-1.574, 2.725, -7.292], [1.57, 2.731, -7.272], [3.14, 3.631, -7.926], [-1.566, 8.166, -7.301], [-3.143, 5.44, -7.296], [0.007, 5.444, -7.298], [-0.004, 10.895, -7.272], [-3.154, 9.091, -7.87], [0.001, 3.62, -7.914], [1.574, 8.168, -5.37], [-1.568, 8.17, -5.371], [3.146, 5.449, -5.375], [0.004, 5.445, -5.375], [-0.002, 0.002, -5.363], [1.574, 2.73, -5.363], [0.001, 9.078, -4.826], [-3.141, 9.079, -4.826], [1.572, 6.354, -4.826], [-1.571, 6.353, -4.831], [3.145, 3.635, -4.819], [-0.002, 3.632, -4.822], [0.0, 9.08, -2.846], [-3.145, 9.08, -2.846], [1.573, 6.356, -2.846], [-1.573, 6.356, -2.846], [3.145, 3.632, -2.846], [0.0, 3.632, -2.846], [1.573, 8.172, -2.178], [-1.573, 8.172, -2.178], [3.145, 5.448, -2.178], [0.0, 5.448, -2.178], [0.0, 0.0, -2.178], [1.573, 2.724, -2.178], [1.573, 8.172, -0.286], [-1.573, 8.172, -0.286], [3.145, 5.448, -0.286], [0.0, 5.448, -0.286], [0.0, 0.0, -0.286], [1.573, 2.724, -0.286], [0.0, 9.08, 0.286], [-3.145, 9.08, 0.286], [1.573, 6.356, 0.286], [-1.573, 6.356, 0.286], [3.145, 3.632, 0.286], [0.0, 3.632, 0.286], [0.0, 9.08, 2.252], [-3.145, 9.08, 2.252], [1.573, 6.356, 2.252], [-1.573, 6.356, 2.252], [3.145, 3.632, 2.252], [0.0, 3.632, 2.252], [1.573, 8.172, 2.919], [-1.573, 8.172, 2.919], [3.145, 5.448, 2.919], [0.0, 5.448, 2.919], [0.0, 0.0, 2.919], [1.573, 2.724, 2.919], [1.58, 8.17, 4.806], [-1.569, 8.174, 4.803], [3.144, 5.448, 4.816], [0.0, 5.444, 4.806], [0.001, 0.006, 4.808], [1.569, 2.726, 4.805], [0.006, 9.081, 5.37], [-3.139, 9.084, 5.394], [1.564, 6.352, 5.393], [-1.566, 6.359, 5.395], [3.136, 3.627, 5.392], [0.0, 3.632, 5.411], [0.023, 9.09, 7.307], [-1.556, 6.362, 7.347], [1.589, 0.925, 7.347], [3.12, 3.618, 7.343], [1.549, 6.345, 7.345], [-0.004, 3.629, 7.378], [0.007, 0.008, 7.966], [3.125, 5.437, 7.989], [-3.135, 5.45, 7.981], [-1.537, 8.193, 8.018], [-0.018, 5.443, 8.087], [1.557, 2.715, 8.098], [-0.024, 0.039, 9.819], [3.055, 5.398, 9.849], [1.596, 8.124, 9.843], [-1.446, 8.244, 9.885], [-0.036, 5.469, 10.002], [1.566, 2.69, 10.022], [3.157, 3.61, 10.43], [1.556, 6.363, 10.438], [0.138, 9.162, 10.476], [-3.108, 8.959, 10.512], [-1.65, 6.451, 10.525], [-0.112, 3.585, 10.543], [-3.119, 7.305, 12.028], [-0.588, 3.319, 12.518], [3.946, 3.325, 12.569], [1.684, 7.243, 12.59], [1.641, 1.799, 12.651], [-0.633, 8.714, 12.677], [-0.806, 6.021, 12.663], [1.65, 4.595, 12.726], [-2.298, 8.689, 14.886], [0.028, 10.116, 14.888], [-2.374, 5.975, 14.841], [0.02, 4.648, 14.909], [0.033, 1.898, 14.876], [2.37, 3.238, 14.885], [2.392, 5.987, 14.968], [0.043, 7.361, 14.921], [0.791, 0.594, 17.185], [-1.592, 4.692, 17.168], [0.779, 6.032, 17.245], [3.147, 1.939, 17.188], [3.152, 4.674, 17.223], [0.787, 8.77, 17.208], [0.774, 3.314, 17.203], [-1.583, 7.387, 17.202], [-0.806, 8.789, 19.527], [1.547, 4.715, 19.525], [-0.819, 3.37, 19.536], [-3.174, 7.441, 19.504], [1.547, 1.996, 19.492], [-0.815, 6.09, 19.532], [3.904, 3.355, 19.497], [1.541, 7.447, 19.531]]}, "structure_relaxed_in_r2scan": {"lattice_angstrom": [[4.718, 2.724, 0.0], [-4.718, 8.172, 0.0], [3.03, -3.233, 37.044]], "species": ["Pd", "Pd", "Pd", "Pd", "Pd", "Pd", "Nb", "Nb", "Ga", "Pd", "Pd", "Pd", "Pd", "Pd", "Pd", "Pd", "Al", "Al", "Nb", "Nb", "N", "N", "N", "N", "N", "N", "Al", "Al", "Ga", "Ga", "Ga", "N", "N", "Ga", "N", "N", "N", "N", "Ga", "Ga", "Al", "Al", "Al", "Al", "Al", "Al", "N", "N", "N", "N", "N", "N", "Ga", "Ga", "Ga", "Ga", "Ga", "Ga", "N", "N", "N", "N", "N", "N", "Al", "Al", "Al", "Al", "Al", "Al", "N", "N", "N", "N", "N", "N", "Ga", "Ga", "Ga", "Ga", "Ga", "Ga", "N", "N", "N", "N", "N", "N", "Al", "Al", "Al", "Al", "Al", "Al", "N", "N", "N", "N", "N", "N", "Ga", "Ga", "Ga", "Ga", "Ga", "Ga", "N", "N", "N", "N", "N", "N", "Al", "Al", "Al", "Al", "Al", "Al", "N", "N", "N", "N", "N", "N", "Nb", "Nb", "Pd", "Pd", "Pd", "Pd", "Pd", "Pd", "Pd", "Pd", "Pd", "Pd", "Pd", "Nb", "Pd", "Nb", "Nb", "Nb", "Pd", "Pd", "Pd", "Pd", "Pd", "Pd", "Nb", "Nb", "Pd", "Pd", "Pd", "Pd", "Pd", "Pd"], "cartesian_positions_angstrom": [[1.686, 2.535, -15.217], [-3.007, 7.957, -15.272], [-0.656, 9.296, -15.267], [1.732, 5.232, -15.321], [-0.685, 6.614, -15.306], [-0.669, 3.832, -15.324], [1.695, 7.97, -15.226], [4.064, 3.853, -15.151], [0.135, 5.169, -13.357], [-2.216, 9.371, -12.819], [0.075, 2.531, -12.827], [-2.196, 6.614, -12.863], [2.357, 3.972, -12.846], [2.489, 6.665, -12.832], [0.103, 7.865, -12.887], [0.152, 10.65, -12.956], [1.563, 8.182, -10.801], [4.667, 2.81, -10.589], [-1.573, 8.234, -10.619], [0.049, 5.433, -10.771], [-0.011, 3.599, -9.934], [1.508, 0.938, -9.858], [0.052, 9.132, -9.9], [-1.589, 6.344, -9.885], [1.604, 6.364, -9.949], [3.118, 3.613, -9.876], [-1.527, 2.618, -10.698], [1.606, 2.71, -10.698], [0.009, 9.092, -7.924], [-1.572, 6.352, -7.904], [1.578, 6.354, -7.961], [-1.575, 2.732, -7.291], [1.561, 2.734, -7.27], [3.134, 3.633, -7.95], [-1.571, 8.177, -7.278], [-3.147, 5.441, -7.288], [0.008, 5.448, -7.289], [-0.009, 10.897, -7.265], [-3.16, 9.092, -7.898], [-0.002, 3.63, -7.953], [1.571, 8.168, -5.38], [-1.573, 8.175, -5.374], [3.144, 5.452, -5.388], [0.003, 5.447, -5.383], [-0.005, 0.002, -5.372], [1.568, 2.731, -5.376], [0.001, 9.08, -4.813], [-3.146, 9.083, -4.813], [1.572, 6.356, -4.816], [-1.573, 6.355, -4.82], [3.142, 3.637, -4.812], [-0.004, 3.635, -4.813], [0.0, 9.08, -2.846], [-3.145, 9.08, -2.846], [1.573, 6.356, -2.846], [-1.573, 6.356, -2.846], [3.145, 3.632, -2.846], [0.0, 3.632, -2.846], [1.573, 8.172, -2.178], [-1.573, 8.172, -2.178], [3.145, 5.448, -2.178], [0.0, 5.448, -2.178], [0.0, 0.0, -2.178], [1.573, 2.724, -2.178], [1.573, 8.172, -0.286], [-1.573, 8.172, -0.286], [3.145, 5.448, -0.286], [0.0, 5.448, -0.286], [0.0, 0.0, -0.286], [1.573, 2.724, -0.286], [0.0, 9.08, 0.286], [-3.145, 9.08, 0.286], [1.573, 6.356, 0.286], [-1.573, 6.356, 0.286], [3.145, 3.632, 0.286], [0.0, 3.632, 0.286], [0.0, 9.08, 2.252], [-3.145, 9.08, 2.252], [1.573, 6.356, 2.252], [-1.573, 6.356, 2.252], [3.145, 3.632, 2.252], [0.0, 3.632, 2.252], [1.573, 8.172, 2.919], [-1.573, 8.172, 2.919], [3.145, 5.448, 2.919], [0.0, 5.448, 2.919], [0.0, 0.0, 2.919], [1.573, 2.724, 2.919], [1.571, 8.168, 4.815], [-1.576, 8.172, 4.812], [3.138, 5.445, 4.824], [-0.005, 5.444, 4.814], [-0.006, 0.002, 4.815], [1.564, 2.724, 4.812], [-0.002, 9.081, 5.367], [-3.148, 9.083, 5.386], [1.56, 6.351, 5.387], [-1.573, 6.356, 5.385], [3.132, 3.625, 5.387], [-0.005, 3.63, 5.398], [0.01, 9.086, 7.32], [-1.571, 6.356, 7.35], [1.571, 0.917, 7.35], [3.113, 3.614, 7.354], [1.541, 6.346, 7.355], [-0.015, 3.626, 7.372], [-0.005, 0.004, 7.968], [3.12, 5.434, 7.977], [-3.148, 5.448, 7.973], [-1.558, 8.186, 7.993], [-0.028, 5.435, 8.06], [1.543, 2.711, 8.072], [-0.028, 0.018, 9.848], [3.043, 5.397, 9.851], [1.579, 8.143, 9.863], [-1.475, 8.229, 9.878], [-0.05, 5.472, 9.989], [1.551, 2.68, 10.006], [3.136, 3.609, 10.412], [1.546, 6.362, 10.407], [0.093, 9.14, 10.441], [-3.122, 8.972, 10.508], [-1.644, 6.436, 10.493], [-0.119, 3.584, 10.536], [-3.069, 7.36, 12.131], [-0.575, 3.356, 12.525], [3.976, 3.362, 12.534], [1.704, 7.27, 12.563], [1.678, 1.855, 12.646], [-0.599, 8.731, 12.616], [-0.767, 6.046, 12.648], [1.691, 4.625, 12.681], [-2.275, 8.707, 14.846], [0.047, 10.131, 14.834], [-2.342, 5.984, 14.814], [0.056, 4.672, 14.887], [0.06, 1.916, 14.835], [2.415, 3.285, 14.864], [2.425, 6.014, 14.94], [0.065, 7.401, 14.871], [0.828, 0.589, 17.138], [-1.551, 4.69, 17.166], [0.823, 6.042, 17.213], [3.193, 1.94, 17.158], [3.195, 4.675, 17.181], [0.828, 8.765, 17.161], [0.824, 3.314, 17.159], [-1.534, 7.387, 17.153], [-0.758, 8.775, 19.493], [1.597, 4.703, 19.479], [-0.77, 3.356, 19.492], [-3.133, 7.437, 19.449], [1.59, 1.983, 19.447], [-0.773, 6.083, 19.509], [3.947, 3.345, 19.455], [1.586, 7.44, 19.509]]}}, {"contact_face": "(001)", "contact_strains_percent": [-1.3, -5.0], "area_angstrom2": 42.8, "formula": "Al20Ga20N43Nb11Pd29", "electron_barrier_eV": 2.46, "hole_barrier_eV": 1.72, "interface_energy_J_per_m2": 1.32, "rough_electron_barrier_at_the_opposite_face_eV": 1.93, "k_mesh": [6, 4, 1], "largest_force_eV_per_angstrom": 0.041, "relaxation_settled": true, "thickest_mixed_layer_angstrom": 0.0, "contact_atoms": 40, "contact_atoms_over_3.6_angstrom_from_the_semiconductors": 27, "structure_from_the_learned_potential": {"lattice_angstrom": [[4.718, 2.724, 0.0], [-6.291, 5.448, 0.0], [-2.403, 1.388, 35.823]], "species": ["Pd", "Pd", "Pd", "Pd", "Pd", "Pd", "Nb", "Nb", "Nb", "Pd", "Pd", "N", "N", "N", "Ga", "Ga", "Ga", "Ga", "Ga", "N", "N", "N", "N", "N", "Al", "Al", "Al", "Al", "Al", "N", "N", "N", "N", "N", "Ga", "Ga", "Ga", "Ga", "Ga", "N", "N", "N", "N", "N", "Al", "Al", "Al", "Al", "Al", "N", "N", "N", "N", "N", "Ga", "Ga", "Ga", "Ga", "Ga", "N", "N", "N", "N", "N", "Al", "Al", "Al", "Al", "Al", "N", "N", "N", "N", "N", "Ga", "Ga", "Ga", "Ga", "Ga", "N", "N", "N", "N", "N", "Al", "Al", "Al", "Al", "Al", "N", "N", "N", "N", "N", "Pd", "Pd", "Pd", "Nb", "Nb", "Pd", "Pd", "Pd", "Pd", "Pd", "Pd", "Pd", "Pd", "Pd", "Nb", "Nb", "Nb", "Pd", "Pd", "Pd", "Pd", "Pd", "Pd", "Pd", "Pd", "Pd", "Nb", "Nb", "Nb"], "cartesian_positions_angstrom": [[-4.312, 5.942, -13.014], [2.785, 4.023, -13.007], [-0.76, 4.982, -12.984], [-3.118, 3.621, -12.954], [-1.982, 7.343, -12.884], [0.451, 2.617, -12.886], [2.378, 2.244, -10.844], [-4.65, 4.5, -10.803], [-1.612, 2.74, -10.792], [-1.938, 5.734, -10.476], [0.418, 4.211, -10.477], [-3.13, 3.633, -9.866], [-4.71, 6.205, -9.859], [3.143, 3.749, -9.86], [-1.575, 6.334, -8.021], [-4.725, 6.338, -7.889], [3.153, 3.637, -7.891], [0.008, 3.653, -8.022], [-3.146, 3.633, -7.874], [1.565, 2.721, -7.297], [-1.58, 8.148, -7.29], [-1.552, 2.736, -7.285], [-0.004, 5.452, -7.27], [-3.142, 5.45, -7.265], [-3.138, 5.452, -5.367], [-1.562, 2.73, -5.375], [-0.003, 5.446, -5.375], [-0.0, -0.014, -5.379], [1.566, 2.726, -5.382], [-4.722, 6.355, -4.823], [-3.143, 3.63, -4.82], [-1.571, 6.354, -4.806], [3.145, 3.63, -4.828], [0.002, 3.632, -4.811], [-4.718, 6.356, -2.846], [-3.145, 3.632, -2.846], [-1.573, 6.356, -2.846], [3.145, 3.632, -2.846], [0.0, 3.632, -2.846], [-3.145, 5.448, -2.178], [-1.573, 2.724, -2.178], [0.0, 5.448, -2.178], [0.0, 0.0, -2.178], [1.573, 2.724, -2.178], [-3.145, 5.448, -0.286], [-1.573, 2.724, -0.286], [0.0, 5.448, -0.286], [0.0, 0.0, -0.286], [1.573, 2.724, -0.286], [-4.718, 6.356, 0.286], [-3.145, 3.632, 0.286], [-1.573, 6.356, 0.286], [3.145, 3.632, 0.286], [0.0, 3.632, 0.286], [-4.718, 6.356, 2.252], [-3.145, 3.632, 2.252], [-1.573, 6.356, 2.252], [3.145, 3.632, 2.252], [0.0, 3.632, 2.252], [-3.145, 5.448, 2.919], [-1.573, 2.724, 2.919], [0.0, 5.448, 2.919], [0.0, 0.0, 2.919], [1.573, 2.724, 2.919], [-3.144, 5.447, 4.808], [-1.571, 2.725, 4.811], [0.003, 5.447, 4.813], [-0.0, 0.001, 4.808], [1.574, 2.726, 4.813], [-4.718, 6.354, 5.384], [-3.144, 3.633, 5.393], [-1.574, 6.356, 5.384], [3.148, 3.632, 5.393], [-0.002, 3.63, 5.392], [1.574, 0.912, 7.335], [-1.569, 6.357, 7.336], [-0.015, 3.625, 7.357], [3.148, 3.64, 7.356], [-3.138, 3.632, 7.357], [1.573, 2.721, 7.999], [-0.004, 5.451, 8.0], [-3.146, 5.466, 8.018], [-6.278, 5.441, 8.018], [-1.583, 2.719, 8.047], [1.576, 2.779, 9.879], [0.049, 5.417, 9.882], [-3.155, 5.431, 9.896], [4.698, 2.723, 9.896], [-1.572, 2.725, 9.987], [0.008, 3.628, 10.401], [-3.162, 3.655, 10.434], [3.156, 3.607, 10.437], [-1.553, 6.322, 10.503], [1.553, 0.942, 10.502], [3.486, 2.997, 12.483], [-3.526, 4.241, 12.492], [-0.04, 3.789, 12.525], [-1.418, 6.054, 12.512], [1.405, 1.165, 12.515], [-5.53, 5.007, 14.551], [-3.166, 6.369, 14.55], [-0.54, 1.853, 14.586], [1.802, 3.203, 14.607], [-1.847, 4.1, 14.65], [0.504, 5.46, 14.67], [1.295, 1.372, 16.621], [-1.346, 5.935, 16.646], [-2.372, 2.283, 16.668], [-0.022, 3.644, 16.637], [3.647, 2.757, 16.64], [-3.692, 4.55, 16.67], [-0.532, 1.836, 18.728], [-3.167, 6.376, 18.725], [0.493, 5.461, 18.728], [1.823, 3.195, 18.728], [-5.525, 5.013, 18.74], [-1.864, 4.101, 18.732], [-0.022, 3.649, 20.79], [3.672, 2.766, 20.818], [-3.713, 4.532, 20.816], [-1.388, 5.896, 20.808], [-2.383, 2.283, 20.82], [1.346, 1.4, 20.811]]}, "structure_relaxed_in_r2scan": {"lattice_angstrom": [[4.718, 2.724, 0.0], [-6.291, 5.448, 0.0], [-2.38, 1.37, 35.75]], "species": ["Pd", "Pd", "Pd", "Pd", "Pd", "Pd", "Nb", "Nb", "Nb", "Pd", "Pd", "N", "N", "N", "Ga", "Ga", "Ga", "Ga", "Ga", "N", "N", "N", "N", "N", "Al", "Al", "Al", "Al", "Al", "N", "N", "N", "N", "N", "Ga", "Ga", "Ga", "Ga", "Ga", "N", "N", "N", "N", "N", "Al", "Al", "Al", "Al", "Al", "N", "N", "N", "N", "N", "Ga", "Ga", "Ga", "Ga", "Ga", "N", "N", "N", "N", "N", "Al", "Al", "Al", "Al", "Al", "N", "N", "N", "N", "N", "Ga", "Ga", "Ga", "Ga", "Ga", "N", "N", "N", "N", "N", "Al", "Al", "Al", "Al", "Al", "N", "N", "N", "N", "N", "Pd", "Pd", "Pd", "Nb", "Nb", "Pd", "Pd", "Pd", "Pd", "Pd", "Pd", "Pd", "Pd", "Pd", "Nb", "Nb", "Nb", "Pd", "Pd", "Pd", "Pd", "Pd", "Pd", "Pd", "Pd", "Pd", "Nb", "Nb", "Nb"], "cartesian_positions_angstrom": [[-4.374, 5.932, -13.016], [2.791, 4.054, -13.008], [-0.788, 4.994, -12.954], [-3.146, 3.633, -12.973], [-2.041, 7.331, -12.884], [0.456, 2.652, -12.883], [2.352, 2.262, -10.884], [-4.657, 4.481, -10.832], [-1.648, 2.777, -10.813], [-1.975, 5.807, -10.442], [0.399, 4.173, -10.447], [-3.163, 3.629, -9.852], [-4.621, 6.184, -9.859], [3.041, 3.787, -9.86], [-1.578, 6.337, -8.017], [-4.72, 6.34, -7.904], [3.144, 3.641, -7.907], [0.002, 3.653, -8.019], [-3.152, 3.636, -7.876], [1.564, 2.719, -7.292], [-1.583, 8.157, -7.295], [-1.559, 2.737, -7.279], [-0.006, 5.453, -7.26], [-3.143, 5.45, -7.256], [-3.14, 5.451, -5.369], [-1.564, 2.73, -5.379], [-0.003, 5.447, -5.374], [-0.003, -0.01, -5.388], [1.566, 2.725, -5.387], [-4.723, 6.355, -4.816], [-3.142, 3.632, -4.809], [-1.572, 6.356, -4.802], [3.144, 3.632, -4.82], [0.002, 3.632, -4.805], [-4.718, 6.356, -2.846], [-3.145, 3.632, -2.846], [-1.573, 6.356, -2.846], [3.145, 3.632, -2.846], [0.0, 3.632, -2.846], [-3.145, 5.448, -2.178], [-1.573, 2.724, -2.178], [0.0, 5.448, -2.178], [0.0, 0.0, -2.178], [1.573, 2.724, -2.178], [-3.145, 5.448, -0.286], [-1.573, 2.724, -0.286], [0.0, 5.448, -0.286], [0.0, 0.0, -0.286], [1.573, 2.724, -0.286], [-4.718, 6.356, 0.286], [-3.145, 3.632, 0.286], [-1.573, 6.356, 0.286], [3.145, 3.632, 0.286], [0.0, 3.632, 0.286], [-4.718, 6.356, 2.252], [-3.145, 3.632, 2.252], [-1.573, 6.356, 2.252], [3.145, 3.632, 2.252], [0.0, 3.632, 2.252], [-3.145, 5.448, 2.919], [-1.573, 2.724, 2.919], [0.0, 5.448, 2.919], [0.0, 0.0, 2.919], [1.573, 2.724, 2.919], [-3.145, 5.447, 4.811], [-1.572, 2.725, 4.816], [0.002, 5.448, 4.818], [-0.001, 0.002, 4.811], [1.573, 2.727, 4.818], [-4.718, 6.355, 5.378], [-3.143, 3.636, 5.389], [-1.574, 6.358, 5.379], [3.149, 3.633, 5.389], [-0.002, 3.632, 5.387], [1.575, 0.911, 7.335], [-1.57, 6.359, 7.335], [-0.016, 3.625, 7.358], [3.151, 3.638, 7.358], [-3.139, 3.637, 7.358], [1.574, 2.72, 7.985], [-0.003, 5.453, 7.985], [-3.144, 5.469, 8.014], [-6.274, 5.441, 8.014], [-1.586, 2.718, 8.033], [1.57, 2.774, 9.872], [0.041, 5.421, 9.873], [-3.16, 5.443, 9.904], [4.704, 2.717, 9.904], [-1.584, 2.72, 9.976], [-0.002, 3.629, 10.372], [-3.173, 3.663, 10.428], [3.155, 3.597, 10.428], [-1.547, 6.314, 10.506], [1.546, 0.953, 10.508], [3.487, 2.95, 12.458], [-3.54, 4.266, 12.467], [-0.014, 3.756, 12.476], [-1.397, 6.013, 12.522], [1.365, 1.207, 12.526], [-5.538, 4.994, 14.49], [-3.175, 6.356, 14.491], [-0.544, 1.84, 14.573], [1.797, 3.192, 14.599], [-1.847, 4.089, 14.624], [0.501, 5.452, 14.644], [1.296, 1.346, 16.613], [-1.354, 5.933, 16.629], [-2.374, 2.273, 16.637], [-0.022, 3.636, 16.584], [3.639, 2.748, 16.603], [-3.689, 4.529, 16.626], [-0.537, 1.827, 18.685], [-3.171, 6.365, 18.695], [0.489, 5.45, 18.682], [1.82, 3.187, 18.693], [-5.529, 5.002, 18.707], [-1.868, 4.09, 18.694], [-0.025, 3.641, 20.738], [3.662, 2.747, 20.755], [-3.71, 4.531, 20.755], [-1.391, 5.894, 20.762], [-2.386, 2.277, 20.774], [1.343, 1.388, 20.759]]}}], "notes_on_the_results": {"notes": ["in 1 of its 2 cells the two crystals have mixed, so the interface isn't abrupt: the barrier there is that of the mixed layer found, and not of the contact's own crystal and face, and the interface energy includes the heat of that reaction, as far as this thin cell and short search let it go", "the search could add or remove atoms at the chemical potentials given, as if from a reservoir, and the interface energy includes what that gained; had the two crystals been their only source, with pure elements left over or the alloy's proportions shifted, the same cells would give 1.83 J/m², or less if those elements reacted in turn"]}, "run_times": ["structure search with the learned potential PET-MAD, 2 runs (123 to 156 atoms): 574 to 636 s each on 16 vCPUs (Intel Xeon).", "r²SCAN relaxation in our DFT code, 2 runs (123 to 156 atoms): 238 to 752 s each on 16 vCPUs (AMD EPYC).", "r²SCAN single point in our DFT code (156 atoms): 1,071 s on 16 vCPUs (AMD EPYC).", "r²SCAN single point in our DFT code (123 atoms): 233 s on 16 vCPUs (AMD EPYC)."]}